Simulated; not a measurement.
{"formula": "BiIn2S4", "space_group": "Imma", "property": "surface energy and work function", "of": {"face": "(0 1 1)", "termination": "half a plane of Bi, with In at 0.76 Å beneath it as cut"}, "method": {"name": "r²SCAN+rVV10 on a slab", "program": "dft", "known_error": "In our r²SCAN tests, work functions were 0.2 eV too low on average and up to 0.7 (37 faces of 16 crystals), and five elements' mean surface energies within 21% of measurement; compounds' are untested."}, "notes": ["The surface stress is rough: in our test on one face of a metal, it went from 0.8 to 1.9 N/m with the mesh and the thickness.", "The cut leaves half of one plane on each side, and a face that ends in a whole plane can have very different values.", "The cut breaks 5.5 Bi–S (2.82 Å) and 3.7 In–S (2.57 Å) bonds per nm², for the two new faces together.", "The slab is bare and stoichiometric. A learned potential (PET-OMat) chose its cut and starting positions, from which r²SCAN+rVV10 relaxed it, with its middle held. A reconstruction may have been missed, and no other thickness was tried.", "The values leave out spin–orbit coupling.", "The remaining notes are on the crystal's structure and ground state.", "Another structure of this formula, one built by analogy with a form of BiGa₂S₄, in space group P4/nnc, lies 79 meV per atom below the crystal."], "caution": "Some of these results are doubtful; see the notes after them.", "structure": {"cell": {"a": 7.875, "b": 8.095, "c": 11.25}, "sites": [["Bi", "4a", 0, 0, 0], ["In", "4c", 0.25, 0.25, 0.25], ["In", "4e", 0, 0.25, 0.6342], ["S", "8h", 0, 0.024, 0.2501], ["S", "8i", 0.2487, 0.25, 0.0102]], "relaxed_in": "r²SCAN+rVV10", "starting_structure": "a calculated one from the Alexandria database", "slab": {"atoms": 56, "thickness_A": 13.1, "surface_cell": {"a": 7.97, "b": 13.7, "gamma": 89.2}}}, "values": {"surface_energy_J_per_m2": 0.29, "work_function_eV": null, "tensile_surface_stress_averaged_over_directions_N_per_m": 1.1, "outer_atoms_move_out_from_slab_middle_A": {"Bi": -0.37}}, "ground_state": {"method": "r²SCAN+rVV10", "program": "dft", "energy_above_hull_meV_per_atom": 120, "magnetic_order": "none"}, "notes_on_the_results": {"notes": ["The crystal has next to no gap, but the slab has one of 0.74 eV, and its Fermi level is taken at the middle of that. So its levels are unreliable, and aren't given as values.", "The atoms of so soft a crystal can stay where the learned potential left them, with forces under the limit, so the outer atoms' moves are unsure.", "Another cut of this face gives 0.3 J/m², as the mean of its two sides.", "The remaining notes are on the crystal's structure and ground state.", "Spin–orbit coupling takes the ground state's density of states at the Fermi level from 0.25 to 0.30 per eV per atom."]}, "run_times": {"this_property": ["The learned potential PET-OMat, first guess at the structure, which DFT may not use (14 atoms): 8 s on 4 vCPUs (Intel Xeon).", "The learned potential PET-OMat, screening and relaxations of candidate slabs, 3 runs (at most 112 atoms): from 71 s (1 face) to 13 min (12 faces) on 16 vCPUs, summing to 16 min.", "r²SCAN+rVV10 relaxation in a fixed cell, 2 runs (cell with vacuum, 6 steps): 5 s (28 atoms, 25 k-points) and 6 s (56 atoms, 15 k-points) on one H100 GPU.", "r²SCAN+rVV10 single point, 2 runs: 93 s (14 atoms, 490 k-points) and 15 min (28 atoms, 49 k-points, cell with vacuum) on 4 vCPUs.", "r²SCAN+rVV10 single point, 2 runs: 12 s (14 atoms, 539 k-points) and 52 s (28 atoms, 308 k-points) on 16 vCPUs (AMD EPYC).", "r²SCAN+rVV10 single point, 2 runs: 5 s (56 atoms, 28 k-points, cell with vacuum) and 6 s (28 atoms, 336 k-points) on one H100 GPU.", "r²SCAN+rVV10 single point with band energies, 2 runs (56 atoms, 28 k-points, bands at 17 k-points, cell with vacuum): 3.6 min each on 16 vCPUs (Intel Xeon).", "r²SCAN+rVV10 relaxation in a fixed cell, 5 runs (cell with vacuum): from 63 s (28 atoms, 25 k-points, 7 steps) to 5.1 min (56 atoms, 15 k-points, 12 steps) on 16 vCPUs (Intel Xeon), summing to 16 min.", "r²SCAN+rVV10 single point, 7 runs: from 40 s (14 atoms, 588 k-points) to 4.0 min (56 atoms, 28 k-points, cell with vacuum) on 16 vCPUs (Intel Xeon), summing to 12 min.", "Together these used 15 vCPU-hours and 22 s of an H100.", "These runs were for 7 cuts of its faces together."]}}